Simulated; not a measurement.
{"material": "Pt₂Te₃ on GaN(0001)", "family": "contacts to nitride semiconductors", "design": {"semiconductor": "GaN", "face": "(0001)", "contact": "Pt2Te3"}, "name": "Pt₂Te₃ on GaN(0001)", "semiconductor": "GaN", "semiconductor_face": "(0001)", "contact": "Pt2Te3", "contact_structure": "relaxed from COD 8104023", "contact_space_group": "R-3m", "spin": "none, so any magnetic order is left out", "terminating_element": null, "segregated_element": null, "method": "Periodic cells of alternating semiconductor and contact, each with two interfaces and its own orientation of the contact, which takes the strain. The learned potential PET-MAD chose each cell's endings and arrangement. Our DFT code then relaxed all but the semiconductor's middle in r²SCAN (PAW, 480 eV). A barrier joins r²SCAN's Fermi level to the bulk's HSE06 band edges through the electrostatic potential in that middle, with spin–orbit coupling in the valence edge. It is the named face's, and the interface energy is the mean of that face's and the opposite one's. The interface energy is against the bulk semiconductor and the strained contact, whose strain energy is the learned potential's, at the chemical potentials given, which are in the middle of any range that is left free, and against the pure element for any added atoms. That with no reservoir has each cell at the potentials that favour it least, of those that the two crystals allow. A relaxation has settled once its forces are under 0.12 eV/Å and the next step promises under 0.03 eV, or once they are under 0.35 eV/Å and two steps have gained under 0.03 eV.", "check_against_measurements": {"summary": "This method failed its comparison with measurements on such contacts. Against published electron barriers of 13 contacts on GaN and AlN, it was 1.16 eV off (root mean square), though studies of n-type and p-type layers differ by more than that among themselves. Within one study, the difference between two contacts was 1.00 eV off, which is worse than the 0.42 eV of predicting none. AlGaN₂, BN, most compounds and interface energies are unchecked. That comparison came before the search was made to favour stoichiometric faces, and a rerun of most of its cases was still worse than predicting none. The calculated gaps of GaN and AlN are 3.15 and 5.61 eV, against a measured 3.43 (Liu et al., MRS Proceedings) and 6.02 (Physical Review B 82, 075208, 2010). So these values are this method's, and aren't known to be a real contact's.", "properties": {}}, "notes": ["with one cell, the barrier is that of the arrangement found, and another search could give a different one", "on this polar face the barrier is rough, as the potential's slope in the semiconductor's middle is followed in a straight line to the face", "every interface is clean and at 0 K; the search lets the outer 3 to 4 Å of each crystal mix, which for a reactive metal can take up most or all of the contact, as that may be only 11 Å thick", "the search is short and can miss the lowest arrangement, and the barriers have no image lowering or band bending", "the k-mesh is shifted to leave out the zone's centre, so states at a band's very edge aren't sampled; a negative barrier means that the Fermi level lies in the band, and its size is rough", "VASP supplied the band edges' small steps from the k-mesh to the true extrema, and the spin–orbit shift", "in choosing the cells, any more or less N than a stoichiometric face has was priced at whichever end of the semiconductor's range of chemical potentials favours it least", "the search could add or remove outer atoms, so the element that meets the contact needn't be the one that usually ends this face"], "electron_barrier_eV": 0.54, "hole_barrier_eV": 2.61, "hse06_band_gap_eV": 3.15, "interface_energy_J_per_m2": 1.97, "interface_energy_with_no_reservoir_J_per_m2": 2.21, "values_are": "means over the cells", "cells_without_a_result": 0, "barrier_standard_error_eV": 0.27, "barrier_standard_error_is": "from the 0.27 eV by which such a contact's cells usually scatter", "chemical_potentials_against_the_elements_eV": {"Ga": -0.65, "N": -0.65, "Pt": -0.53, "Te": -0.35}, "cells": [{"contact_face": "(0001)", "contact_strains_percent": [4.9, 4.9], "area_angstrom2": 61.6, "formula": "Ga64N63Pt17Te22", "electron_barrier_eV": 0.54, "hole_barrier_eV": 2.61, "interface_energy_J_per_m2": 1.97, "rough_electron_barrier_at_the_opposite_face_eV": 1.35, "k_mesh": [4, 4, 1], "largest_force_eV_per_angstrom": 0.099, "relaxation_settled": true, "thickest_mixed_layer_angstrom": 0.0, "contact_atoms": 39, "contact_atoms_over_3.6_angstrom_from_the_semiconductors": 25, "structure_from_the_learned_potential": {"lattice_angstrom": [[-1.594, 8.284, 0.0], [-6.377, -5.523, 0.0], [-2.955, 1.436, 39.877]], "species": ["Pt", "Te", "Te", "Te", "Te", "Pt", "Pt", "Pt", "Te", "Pt", "Te", "Ga", "N", "N", "N", "N", "N", "N", "N", "Ga", "Ga", "Ga", "Ga", "Ga", "Ga", "Ga", "N", "N", "N", "N", "N", "N", "N", "Ga", "Ga", "Ga", "Ga", "Ga", "Ga", "Ga", "N", "N", "N", "N", "N", "N", "N", "Ga", "Ga", "Ga", "Ga", "Ga", "Ga", "Ga", "N", "N", "N", "N", "N", "N", "N", "Ga", "Ga", "Ga", "Ga", "Ga", "Ga", "Ga", "N", "N", "N", "N", "N", "N", "N", "Ga", "Ga", "Ga", "Ga", "Ga", "Ga", "Ga", "N", "N", "N", "N", "N", "N", "N", "Ga", "Ga", "Ga", "Ga", "Ga", "Ga", "Ga", "N", "N", "N", "N", "N", "N", "N", "Ga", "Ga", "Ga", "Ga", "Ga", "Ga", "Ga", "N", "N", "N", "N", "N", "N", "N", "Ga", "Ga", "Ga", "Ga", "Ga", "Ga", "Ga", "N", "N", "N", "N", "Ga", "N", "N", "N", "Ga", "Ga", "Ga", "Ga", "Ga", "Ga", "Te", "Te", "Te", "Te", "Pt", "Pt", "Pt", "Pt", "Te", "Te", "Te", "Te", "Te", "Te", "Te", "Te", "Pt", "Pt", "Pt", "Pt", "Pt", "Pt", "Pt", "Pt", "Te", "Te", "Te", "Te"], "cartesian_positions_angstrom": [[-2.374, -0.761, -16.362], [-5.02, -4.83, -15.245], [-5.289, -0.129, -14.775], [-2.344, 3.366, -15.009], [-1.818, -1.081, -13.89], [-7.673, 2.896, -12.874], [-3.677, 0.255, -12.754], [-2.867, 4.906, -12.895], [-5.259, -2.816, -12.826], [-1.515, 2.609, -12.657], [-4.509, 2.698, -12.654], [-6.933, 0.395, -12.674], [-7.94, 2.762, -10.726], [-3.184, 0.032, -10.68], [-3.17, 5.484, -10.773], [-1.558, 2.718, -10.56], [-4.817, -2.755, -10.669], [-4.749, 2.774, -10.567], [-6.421, 0.036, -10.77], [-1.581, -0.938, -10.181], [-6.372, -3.731, -9.983], [-3.134, 1.812, -9.958], [-4.759, 4.664, -10.061], [-4.801, -0.871, -10.127], [-6.401, 1.838, -10.03], [-1.594, 4.587, -10.06], [-1.59, -0.926, -8.167], [-3.186, 1.84, -8.036], [-6.366, -3.696, -8.05], [-4.781, 4.617, -8.112], [-4.793, -0.916, -8.144], [-6.373, 1.841, -8.092], [-1.588, 4.605, -8.099], [-3.184, -0.022, -7.477], [-3.179, 5.535, -7.475], [-0.013, -0.019, -7.454], [-1.585, 2.77, -7.437], [-4.778, -2.747, -7.462], [-4.785, 2.775, -7.451], [-6.37, -0.003, -7.46], [-4.778, -2.757, -5.511], [-6.373, -0.0, -5.51], [-3.186, -0.008, -5.519], [-4.785, 2.766, -5.504], [-0.004, -0.008, -5.506], [-1.59, 2.764, -5.493], [-3.186, 5.525, -5.519], [-6.372, -3.684, -4.87], [-1.593, 4.606, -4.867], [-4.779, -0.919, -4.867], [-6.376, 1.841, -4.867], [-1.596, -0.923, -4.865], [-3.188, 1.838, -4.874], [-4.779, 4.607, -4.869], [-6.377, -3.682, -2.917], [-1.594, 4.602, -2.917], [-4.783, -0.92, -2.917], [-6.377, 1.841, -2.917], [-1.594, -0.92, -2.917], [-3.188, 1.841, -2.917], [-4.783, 4.602, -2.917], [-4.783, -2.761, -2.277], [-6.377, 0.0, -2.277], [-3.188, 0.0, -2.277], [-4.783, 2.761, -2.277], [0.0, 0.0, -2.277], [-1.594, 2.761, -2.277], [-3.188, 5.522, -2.277], [-4.783, -2.761, -0.32], [-6.377, 0.0, -0.32], [-3.188, 0.0, -0.32], [-4.783, 2.761, -0.32], [0.0, 0.0, -0.32], [-1.594, 2.761, -0.32], [-3.188, 5.522, -0.32], [-6.377, -3.682, 0.32], [-1.594, 4.602, 0.32], [-4.783, -0.92, 0.32], [-6.377, 1.841, 0.32], [-1.594, -0.92, 0.32], [-3.188, 1.841, 0.32], [-4.783, 4.602, 0.32], [-6.377, -3.682, 2.277], [-1.594, 4.602, 2.277], [-4.783, -0.92, 2.277], [-6.377, 1.841, 2.277], [-1.594, -0.92, 2.277], [-3.188, 1.841, 2.277], [-4.783, 4.602, 2.277], [-4.783, -2.761, 2.917], [-6.377, 0.0, 2.917], [-3.188, 0.0, 2.917], [-4.783, 2.761, 2.917], [0.0, 0.0, 2.917], [-1.594, 2.761, 2.917], [-3.188, 5.522, 2.917], [-4.785, -2.759, 4.881], [-6.376, -0.001, 4.88], [-3.196, 0.005, 4.879], [-4.783, 2.76, 4.883], [-0.0, 0.001, 4.884], [-1.596, 2.756, 4.883], [-3.188, 5.516, 4.885], [-6.376, -3.677, 5.501], [-1.586, 4.596, 5.498], [-4.783, -0.92, 5.505], [-6.374, 1.838, 5.496], [-1.604, -0.918, 5.483], [-3.19, 1.843, 5.509], [-4.79, 4.6, 5.498], [-1.619, -0.923, 7.446], [-1.571, 4.586, 7.473], [-4.785, -0.919, 7.478], [-6.374, 1.84, 7.47], [-3.194, 1.846, 7.492], [-4.797, 4.603, 7.474], [-6.375, -3.678, 7.48], [-1.614, 8.272, 8.028], [-3.176, 5.512, 8.015], [-1.593, 2.748, 8.1], [-4.788, -2.746, 8.102], [-4.791, 2.769, 8.093], [-6.364, 0.008, 8.099], [-3.203, 0.002, 8.104], [-3.15, 5.485, 9.962], [-1.655, 8.251, 9.972], [-1.578, 2.731, 10.132], [-3.214, 0.015, 10.076], [-6.353, -3.747, 10.67], [-6.362, 0.033, 10.08], [-4.8, 2.791, 10.101], [-4.792, -2.742, 10.108], [-4.756, 4.645, 10.628], [-1.569, 4.602, 10.635], [-1.635, -0.96, 10.631], [-6.423, 1.872, 10.693], [-3.212, 1.848, 10.739], [-4.794, -0.882, 10.86], [-4.112, 6.181, 12.95], [-7.279, 3.016, 12.982], [-7.321, -1.016, 13.273], [-3.659, 1.653, 13.408], [-4.763, -0.926, 13.353], [-1.356, 2.279, 14.659], [-5.249, 3.561, 14.582], [-2.088, 6.454, 14.721], [-5.216, -2.714, 15.483], [-1.717, 0.105, 16.079], [-3.114, 4.195, 16.01], [-6.254, 1.419, 16.099], [-7.676, 3.132, 18.429], [-4.473, 5.868, 18.505], [-6.789, -0.901, 18.507], [-3.634, 1.838, 18.605], [-2.12, 6.394, 19.583], [-5.254, 3.625, 19.686], [-1.223, 2.325, 19.621], [-4.406, -0.481, 19.635], [-5.214, -2.78, 20.998], [-1.97, 0.019, 20.987], [-6.112, 1.267, 20.948], [-2.845, 4.181, 21.052], [-7.521, 3.177, 22.035], [-4.408, 6.026, 22.07], [-6.806, -1.014, 22.157], [-3.375, 1.846, 22.344]]}, "structure_relaxed_in_r2scan": {"lattice_angstrom": [[-1.594, 8.284, 0.0], [-6.377, -5.523, 0.0], [-3.233, 1.549, 40.07]], "species": ["Pt", "Te", "Te", "Te", "Te", "Pt", "Pt", "Pt", "Te", "Pt", "Te", "Ga", "N", "N", "N", "N", "N", "N", "N", "Ga", "Ga", "Ga", "Ga", "Ga", "Ga", "Ga", "N", "N", "N", "N", "N", "N", "N", "Ga", "Ga", "Ga", "Ga", "Ga", "Ga", "Ga", "N", "N", "N", "N", "N", "N", "N", "Ga", "Ga", "Ga", "Ga", "Ga", "Ga", "Ga", "N", "N", "N", "N", "N", "N", "N", "Ga", "Ga", "Ga", "Ga", "Ga", "Ga", "Ga", "N", "N", "N", "N", "N", "N", "N", "Ga", "Ga", "Ga", "Ga", "Ga", "Ga", "Ga", "N", "N", "N", "N", "N", "N", "N", "Ga", "Ga", "Ga", "Ga", "Ga", "Ga", "Ga", "N", "N", "N", "N", "N", "N", "N", "Ga", "Ga", "Ga", "Ga", "Ga", "Ga", "Ga", "N", "N", "N", "N", "N", "N", "N", "Ga", "Ga", "Ga", "Ga", "Ga", "Ga", "Ga", "N", "N", "N", "N", "Ga", "N", "N", "N", "Ga", "Ga", "Ga", "Ga", "Ga", "Ga", "Te", "Te", "Te", "Te", "Pt", "Pt", "Pt", "Pt", "Te", "Te", "Te", "Te", "Te", "Te", "Te", "Te", "Pt", "Pt", "Pt", "Pt", "Pt", "Pt", "Pt", "Pt", "Te", "Te", "Te", "Te"], "cartesian_positions_angstrom": [[-2.418, -0.769, -16.326], [-4.804, -5.647, -15.282], [-5.185, 0.033, -14.878], [-2.302, 3.558, -14.976], [-1.842, -0.968, -13.847], [-7.452, 2.658, -12.88], [-3.751, 0.364, -12.779], [-3.003, 4.953, -12.871], [-5.119, -2.907, -12.797], [-1.292, 2.912, -12.696], [-4.73, 2.752, -12.594], [-6.956, 0.108, -12.608], [-7.935, 2.741, -10.732], [-3.21, 0.044, -10.707], [-3.188, 5.495, -10.724], [-1.547, 2.754, -10.591], [-4.807, -2.773, -10.7], [-4.774, 2.785, -10.524], [-6.427, 0.006, -10.697], [-1.598, -0.922, -10.203], [-6.39, -3.742, -10.026], [-3.126, 1.827, -10.011], [-4.759, 4.665, -10.026], [-4.802, -0.879, -10.123], [-6.416, 1.819, -10.006], [-1.621, 4.588, -10.017], [-1.596, -0.918, -8.168], [-3.182, 1.844, -8.063], [-6.368, -3.696, -8.073], [-4.787, 4.62, -8.082], [-4.791, -0.924, -8.137], [-6.377, 1.835, -8.066], [-1.598, 4.605, -8.063], [-3.186, -0.014, -7.491], [-3.187, 5.547, -7.467], [-0.017, -0.015, -7.462], [-1.587, 2.76, -7.447], [-4.788, -2.752, -7.458], [-4.781, 2.769, -7.458], [-6.37, -0.009, -7.455], [-4.784, -2.758, -5.503], [-6.372, -0.002, -5.5], [-3.189, -0.006, -5.522], [-4.783, 2.765, -5.502], [-0.006, -0.005, -5.504], [-1.592, 2.761, -5.494], [-3.188, 5.529, -5.508], [-6.376, -3.684, -4.872], [-1.595, 4.604, -4.874], [-4.779, -0.92, -4.871], [-6.378, 1.841, -4.874], [-1.599, -0.919, -4.87], [-3.189, 1.836, -4.879], [-4.781, 4.606, -4.874], [-6.377, -3.682, -2.917], [-1.594, 4.602, -2.917], [-4.783, -0.92, -2.917], [-6.377, 1.841, -2.917], [-1.594, -0.92, -2.917], [-3.188, 1.841, -2.917], [-4.783, 4.602, -2.917], [-4.783, -2.761, -2.277], [-6.377, 0.0, -2.277], [-3.188, 0.0, -2.277], [-4.783, 2.761, -2.277], [0.0, 0.0, -2.277], [-1.594, 2.761, -2.277], [-3.188, 5.522, -2.277], [-4.783, -2.761, -0.32], [-6.377, 0.0, -0.32], [-3.188, 0.0, -0.32], [-4.783, 2.761, -0.32], [0.0, 0.0, -0.32], [-1.594, 2.761, -0.32], [-3.188, 5.522, -0.32], [-6.377, -3.682, 0.32], [-1.594, 4.602, 0.32], [-4.783, -0.92, 0.32], [-6.377, 1.841, 0.32], [-1.594, -0.92, 0.32], [-3.188, 1.841, 0.32], [-4.783, 4.602, 0.32], [-6.377, -3.682, 2.277], [-1.594, 4.602, 2.277], [-4.783, -0.92, 2.277], [-6.377, 1.841, 2.277], [-1.594, -0.92, 2.277], [-3.188, 1.841, 2.277], [-4.783, 4.602, 2.277], [-4.783, -2.761, 2.917], [-6.377, 0.0, 2.917], [-3.188, 0.0, 2.917], [-4.783, 2.761, 2.917], [0.0, 0.0, 2.917], [-1.594, 2.761, 2.917], [-3.188, 5.522, 2.917], [-4.783, -2.758, 4.874], [-6.374, 0.001, 4.873], [-3.194, 0.008, 4.873], [-4.781, 2.761, 4.875], [0.002, 0.002, 4.878], [-1.595, 2.757, 4.874], [-3.186, 5.517, 4.878], [-6.377, -3.676, 5.508], [-1.583, 4.594, 5.504], [-4.782, -0.918, 5.511], [-6.372, 1.84, 5.505], [-1.603, -0.918, 5.489], [-3.188, 1.846, 5.517], [-4.788, 4.6, 5.503], [-1.617, -0.92, 7.436], [-1.566, 4.584, 7.463], [-4.784, -0.916, 7.468], [-6.369, 1.844, 7.465], [-3.19, 1.853, 7.485], [-4.792, 4.602, 7.462], [-6.375, -3.674, 7.47], [-1.612, 8.275, 8.047], [-3.169, 5.513, 8.027], [-1.589, 2.748, 8.129], [-4.783, -2.747, 8.111], [-4.786, 2.771, 8.117], [-6.364, 0.01, 8.116], [-3.202, 0.008, 8.115], [-3.136, 5.492, 9.954], [-1.648, 8.26, 9.974], [-1.574, 2.731, 10.139], [-3.218, 0.025, 10.064], [-6.331, -3.739, 10.695], [-6.364, 0.038, 10.077], [-4.791, 2.796, 10.11], [-4.778, -2.74, 10.086], [-4.742, 4.659, 10.639], [-1.566, 4.605, 10.666], [-1.635, -0.944, 10.636], [-6.422, 1.879, 10.717], [-3.211, 1.843, 10.785], [-4.798, -0.881, 10.868], [-4.11, 6.247, 12.912], [-7.256, 3.03, 13.01], [-7.338, -1.015, 13.292], [-3.672, 1.662, 13.48], [-4.8, -0.989, 13.327], [-1.334, 2.292, 14.656], [-5.258, 3.565, 14.641], [-2.101, 6.487, 14.692], [-5.204, -2.699, 15.546], [-1.732, 0.131, 16.074], [-3.172, 4.285, 16.045], [-6.298, 1.402, 16.148], [-7.712, 2.9, 18.418], [-4.537, 5.731, 18.529], [-6.85, -1.08, 18.574], [-3.647, 1.704, 18.611], [-2.152, 6.24, 19.661], [-5.273, 3.514, 19.706], [-1.27, 2.186, 19.708], [-4.476, -0.581, 19.628], [-5.226, -2.834, 21.03], [-2.099, -0.114, 21.027], [-6.102, 1.22, 21.027], [-2.879, 4.045, 21.134], [-7.64, 3.163, 21.949], [-4.455, 5.926, 22.115], [-6.835, -1.062, 22.225], [-3.711, 1.67, 22.256]]}}], "notes_on_the_results": {"notes": ["the search could add or remove atoms at the chemical potentials given, as if from a reservoir, and the interface energy includes what that gained; had the two crystals been their only source, with pure elements left over, the same cells would give 2.21 J/m², or less if those elements reacted in turn"]}, "run_times": ["structure search with the learned potential PET-MAD (166 atoms): 906 s on 16 vCPUs (AMD EPYC).", "r²SCAN relaxation in our DFT code (166 atoms): 705 s on 16 vCPUs (Intel Xeon).", "r²SCAN single point in our DFT code (166 atoms): 1,705 s on 16 vCPUs (Intel Xeon)."]}